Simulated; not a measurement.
{"material": "Pd(001) on CdF₂(111) (fluorite structure)", "family": "metal films on oxides and halides", "design": {"metal": "Pd(001)", "substrate": "CdF2(111)"}, "interface": "Pd(001) on CdF₂(111) (fluorite structure)", "metal_structure": "fcc", "model": "A clean film on a clean face, at 0 K. It is strained to a common cell with at least six of its atoms to a layer, and never to a smaller one or a multiple of that, even where the two lattices match, so it usually meets the face at many different sites. The work of adhesion is the work to part them, or twice the metal's surface energy if that is less. The contact angle follows from it by the Young–Dupré equation.", "method": "r²SCAN+rVV10 with PAW at 450 eV, in the DFT code. The learned potential PET-MAD searched for the face's reconstruction and the film's placing, and DFT relaxed the lowest that it found, with the ceramic's lower half held and the film's outer layers rigid. There is no dipole correction. Each material's crystal and surface energy, and an insulator's band edges, were calculated once beforehand, and aren't among this design's timed runs.", "check_against_measurements": {"summary": "The work of adhesion was compared with published wetting, mostly read at second hand (Harding 1970, Ogino 1973, Li 1992, Gladkikh 2015, and others). Nearly all is of liquid drops, whose works were divided by 0.78, the median ratio of the liquids' measured tensions to the calculated surface energies. On 46 pairs, changes were 0.73 J/m² off, against 0.84 for predicting none, but changes of substrate alone were no better than predicting none, and Fe, Co and Ni on silica came out about 1 J/m² too low. So the least change is supported only for a change of metal. A single contact angle, fitted to all pairs, does better, at 0.60. Pairs that reacted in the laboratory were left out, though some are allowed here, such as Ti on MgO. The angle was not scored, and the height and the barrier are unchecked. Three pairs that were found later, on Y₂O₃ and BaTiO₃, were missed by 0.4 to 0.6 J/m², and leave those figures nearly as they are. Only 16 of the listed crystals were compared, so the rest are unchecked, as are films of Sb, Bi and compounds.", "properties": {"work of adhesion": {"bar": "missed, with an error in a change of 0.73 J/m² where at most 0.45 was allowed, and 73% of signs right where 80% were needed", "least_change_taken_as_resolved": "0.8 J/m²"}}, "failed": {"a work of adhesion's change between two substrates": "an error in a change of 0.68 J/m², against a bar of 0.45 and 0.60 for predicting no change"}}, "known_limit": "The work to part is the strained film's, while the metal's surface energy is the unstrained one. The contact angle, the cap on the work of adhesion and any interface energy therefore mix the two, and may be biased where the strain changes the film's area by over 5%, as it does in this cell. The size of that bias wasn't calculated.", "warnings": ["A barrier below about 1 eV may be no barrier at all, since r²SCAN's Fermi level stops near its own conduction edge, which lies up to 0.8 eV below HSE06's."], "work_of_adhesion_J_per_m2": 0.88, "work_to_part_J_per_m2": 0.88, "work_to_part_before_sides_relax_J_per_m2": 0.91, "work_to_part_by_PET_MAD_J_per_m2": 0.63, "given_back_as_sides_relax_J_per_m2": {"film": 0.01, "ceramic": 0.02}, "contact_angle_degrees": 126, "metal_surface_energy_J_per_m2": 2.1, "ceramic_surface_energy_mean_of_both_faces_J_per_m2": 0.61, "first_layer_above_highest_ceramic_atom_angstrom": 2.01, "first_layer_to_nearest_ceramic_atom": {"Pd–F": {"least_angstrom": 2.28, "mean_angstrom": 2.53, "film_atoms": 15, "film_atoms_near_the_least": 11, "near_means_within_angstrom": 0.35}, "Pd–Cd": {"least_angstrom": 2.91, "mean_angstrom": 3.15, "film_atoms": 15, "film_atoms_near_the_least": 10, "near_means_within_angstrom": 0.35}}, "in_the_top_angstrom_of_a_cell_of_the_bare_face": "1 F and 1 Cd", "area_angstrom2": 124.6, "film_principal_strains": [0.0677, 0.0274], "angle_as_laid_between_film_shortest_in_plane_bond_and_face_shortest_repeat_degrees": 4.3, "k_mesh": [4, 2, 1], "electron_barrier_with_HSE06_edges_eV": 0.9, "ceramic_HSE06_gap_on_its_mesh_eV": 5.28, "barrier_range_over_the_middle_atoms_eV": 0.21, "barrier_definition": "The bulk's HSE06 conduction edge, lined up on the electrostatic potential at the slab's middle atoms, less the slab's r²SCAN+rVV10 Fermi level. The range is the span of those atoms' line-ups. That span is between single sites of a thin, relaxed slab, and isn't the mean's error. In 173 test designs the innermost atoms alone moved the mean by at most about 0.25 eV.", "bulk_HSE06_and_r2SCAN_edges_seconds_on_16_CPUs": 9, "crystals": ["CdF₂ is indexed in Fm-3m, with a = 5.364 Å, as DFT relaxed it. It started from the Crystallography Open Database's entry 9009006, which PET-MAD relaxed first."], "structure_relaxed_by_PET_MAD": {"cell_angstrom": [[5.69, 3.285, 0.0], [-9.483, 16.425, 0.0], [0.0, 0.0, 26.532]], "elements": ["F", "F", "F", "F", "F", "F", "F", "F", "F", "F", "Cd", "Cd", "Cd", "Cd", "Cd", "Cd", "Cd", "Cd", "Cd", "Cd", "F", "F", "F", "F", "F", "F", "F", "F", "F", "F", "F", "F", "F", "F", "F", "F", "F", "F", "F", "F", "Cd", "Cd", "Cd", "Cd", "Cd", "Cd", "Cd", "Cd", "Cd", "Cd", "F", "F", "F", "F", "F", "F", "F", "F", "F", "F", "F", "F", "F", "F", "F", "F", "F", "F", "F", "F", "Cd", "Cd", "Cd", "Cd", "Cd", "Cd", "Cd", "Cd", "Cd", "Cd", "F", "F", "F", "F", "F", "F", "F", "F", "F", "F", "Pd", "Pd", "Pd", "Pd", "Pd", "Pd", "Pd", "Pd", "Pd", "Pd", "Pd", "Pd", "Pd", "Pd", "Pd", "Pd", "Pd", "Pd", "Pd", "Pd", "Pd", "Pd", "Pd", "Pd", "Pd", "Pd", "Pd", "Pd", "Pd", "Pd", "Pd", "Pd", "Pd", "Pd", "Pd", "Pd", "Pd", "Pd", "Pd", "Pd", "Pd", "Pd", "Pd", "Pd", "Pd", "Pd", "Pd", "Pd", "Pd", "Pd", "Pd", "Pd", "Pd", "Pd", "Pd", "Pd", "Pd", "Pd", "Pd", "Pd"], "positions_angstrom": [[-3.796, 15.328, 5.5], [-7.589, 15.328, 5.5], [-1.899, 12.043, 5.5], [-5.692, 12.043, 5.5], [-0.002, 8.758, 5.5], [-3.796, 8.758, 5.5], [1.894, 5.473, 5.5], [-1.899, 5.473, 5.5], [-5.692, 18.613, 5.5], [-0.002, 2.188, 5.5], [-5.692, 14.232, 6.283], [-3.796, 17.518, 6.283], [-3.796, 10.948, 6.283], [-1.899, 14.232, 6.283], [-1.899, 7.662, 6.283], [-0.002, 10.948, 6.283], [-0.002, 4.377, 6.283], [1.894, 7.662, 6.283], [-7.589, 17.518, 6.283], [3.791, 4.377, 6.283], [-1.899, 16.423, 7.06], [-5.692, 16.423, 7.06], [-0.002, 13.138, 7.06], [-3.795, 13.138, 7.06], [1.894, 9.853, 7.06], [-1.899, 9.853, 7.06], [3.791, 6.568, 7.06], [-0.002, 6.568, 7.06], [-3.795, 19.708, 7.06], [1.894, 3.282, 7.06], [-5.691, 14.234, 8.609], [-3.794, 17.519, 8.609], [-3.794, 10.949, 8.609], [-1.897, 14.234, 8.609], [-1.897, 7.664, 8.609], [-0.001, 10.949, 8.609], [-0.001, 4.379, 8.609], [1.896, 7.664, 8.609], [-7.587, 17.519, 8.609], [3.792, 4.379, 8.609], [-7.586, 13.14, 9.387], [-5.69, 16.425, 9.387], [-5.69, 9.855, 9.387], [-3.793, 13.14, 9.387], [-3.793, 6.57, 9.387], [-1.897, 9.855, 9.387], [-1.897, 3.285, 9.387], [-0.0, 6.57, 9.387], [0.0, 0.0, 9.387], [1.897, 3.285, 9.387], [-3.795, 15.331, 10.218], [-7.597, 15.339, 10.228], [-1.896, 12.044, 10.221], [-5.692, 12.045, 10.214], [-0.007, 8.756, 10.213], [-3.793, 8.76, 10.218], [1.901, 5.468, 10.232], [-1.893, 5.461, 10.223], [-5.687, 18.623, 10.232], [0.006, 2.196, 10.24], [-1.89, 16.436, 11.784], [-5.702, 16.433, 11.789], [0.002, 13.151, 11.786], [-3.806, 13.133, 11.786], [1.896, 9.848, 11.773], [-1.909, 9.858, 11.794], [3.781, 6.538, 11.825], [0.016, 6.552, 11.787], [-3.798, 19.725, 11.822], [1.915, 3.293, 11.832], [-3.799, 15.345, 12.489], [-7.6, 15.34, 12.518], [-1.91, 12.047, 12.497], [-5.69, 12.048, 12.496], [0.005, 8.756, 12.479], [-3.799, 8.766, 12.493], [1.884, 5.47, 12.535], [-1.9, 5.45, 12.498], [-5.674, 18.605, 12.527], [0.015, 2.195, 12.533], [-5.691, 14.26, 13.348], [-3.786, 17.501, 13.413], [-3.816, 10.954, 13.425], [-1.929, 14.229, 13.31], [-1.881, 7.631, 13.268], [0.002, 10.967, 13.302], [-0.03, 4.375, 13.409], [1.871, 7.692, 13.398], [-7.566, 17.526, 13.437], [3.828, 4.359, 13.47], [0.213, 6.545, 15.514], [-1.428, 4.124, 15.488], [2.587, 5.018, 15.479], [-2.183, 8.095, 15.486], [1.883, 8.978, 15.484], [-2.829, 12.014, 15.49], [-4.551, 9.546, 15.5], [-0.539, 10.399, 15.485], [-5.255, 13.475, 15.476], [-1.174, 14.434, 15.474], [-6.036, 17.482, 15.498], [-7.685, 15.06, 15.533], [-3.645, 15.9, 15.505], [-8.498, 19.0, 15.503], [-4.403, 19.859, 15.496], [2.279, 6.966, 17.285], [0.627, 4.548, 17.289], [-1.025, 2.134, 17.291], [-0.128, 8.492, 17.314], [-1.775, 6.087, 17.303], [-0.879, 12.433, 17.297], [-2.527, 10.018, 17.304], [-4.177, 7.604, 17.3], [-3.271, 13.966, 17.295], [-4.925, 11.565, 17.289], [-4.053, 17.907, 17.292], [-5.681, 15.49, 17.298], [-7.323, 13.084, 17.306], [-6.45, 19.45, 17.292], [-8.09, 17.04, 17.298], [0.253, 6.519, 19.086], [-1.391, 4.11, 19.086], [2.655, 4.986, 19.086], [-2.15, 8.052, 19.086], [1.897, 8.928, 19.086], [-2.908, 11.994, 19.086], [-4.552, 9.585, 19.086], [-0.506, 10.461, 19.086], [-5.31, 13.527, 19.086], [-1.264, 14.403, 19.086], [-6.069, 17.469, 19.086], [-7.713, 15.06, 19.086], [-3.667, 15.936, 19.086], [-8.472, 19.002, 19.086], [-4.425, 19.878, 19.086], [2.276, 6.957, 21.032], [0.632, 4.548, 21.032], [-1.012, 2.139, 21.032], [-0.126, 8.49, 21.032], [-1.77, 6.081, 21.032], [-0.885, 12.432, 21.032], [-2.529, 10.023, 21.032], [-4.172, 7.614, 21.032], [-3.287, 13.965, 21.032], [-4.931, 11.556, 21.032], [-4.046, 17.907, 21.032], [-5.69, 15.498, 21.032], [-7.334, 13.089, 21.032], [-6.448, 19.44, 21.032], [-8.092, 17.031, 21.032]]}, "structure_relaxed_by_DFT": {"cell_angstrom": [[5.69, 3.285, 0.0], [-9.483, 16.425, 0.0], [0.0, 0.0, 26.532]], "elements": ["F", "F", "F", "F", "F", "F", "F", "F", "F", "F", "Cd", "Cd", "Cd", "Cd", "Cd", "Cd", "Cd", "Cd", "Cd", "Cd", "F", "F", "F", "F", "F", "F", "F", "F", "F", "F", "F", "F", "F", "F", "F", "F", "F", "F", "F", "F", "Cd", "Cd", "Cd", "Cd", "Cd", "Cd", "Cd", "Cd", "Cd", "Cd", "F", "F", "F", "F", "F", "F", "F", "F", "F", "F", "F", "F", "F", "F", "F", "F", "F", "F", "F", "F", "Cd", "Cd", "Cd", "Cd", "Cd", "Cd", "Cd", "Cd", "Cd", "Cd", "F", "F", "F", "F", "F", "F", "F", "F", "F", "F", "Pd", "Pd", "Pd", "Pd", "Pd", "Pd", "Pd", "Pd", "Pd", "Pd", "Pd", "Pd", "Pd", "Pd", "Pd", "Pd", "Pd", "Pd", "Pd", "Pd", "Pd", "Pd", "Pd", "Pd", "Pd", "Pd", "Pd", "Pd", "Pd", "Pd", "Pd", "Pd", "Pd", "Pd", "Pd", "Pd", "Pd", "Pd", "Pd", "Pd", "Pd", "Pd", "Pd", "Pd", "Pd", "Pd", "Pd", "Pd", "Pd", "Pd", "Pd", "Pd", "Pd", "Pd", "Pd", "Pd", "Pd", "Pd", "Pd", "Pd"], "positions_angstrom": [[-3.796, 15.328, 5.5], [-7.589, 15.328, 5.5], [-1.899, 12.043, 5.5], [-5.692, 12.043, 5.5], [-0.002, 8.758, 5.5], [-3.796, 8.758, 5.5], [1.894, 5.473, 5.5], [-1.899, 5.473, 5.5], [-5.692, 18.613, 5.5], [-0.002, 2.188, 5.5], [-5.692, 14.232, 6.283], [-3.796, 17.518, 6.283], [-3.796, 10.948, 6.283], [-1.899, 14.232, 6.283], [-1.899, 7.662, 6.283], [-0.002, 10.948, 6.283], [-0.002, 4.377, 6.283], [1.894, 7.662, 6.283], [-7.589, 17.518, 6.283], [3.791, 4.377, 6.283], [-1.899, 16.423, 7.06], [-5.692, 16.423, 7.06], [-0.002, 13.138, 7.06], [-3.795, 13.138, 7.06], [1.894, 9.853, 7.06], [-1.899, 9.853, 7.06], [3.791, 6.568, 7.06], [-0.002, 6.568, 7.06], [-3.795, 19.708, 7.06], [1.894, 3.282, 7.06], [-5.691, 14.234, 8.609], [-3.794, 17.519, 8.609], [-3.794, 10.949, 8.609], [-1.897, 14.234, 8.609], [-1.897, 7.664, 8.609], [-0.001, 10.949, 8.609], [-0.001, 4.379, 8.609], [1.896, 7.664, 8.609], [-7.587, 17.519, 8.609], [3.792, 4.379, 8.609], [-7.586, 13.14, 9.387], [-5.69, 16.425, 9.387], [-5.69, 9.855, 9.387], [-3.793, 13.14, 9.387], [-3.793, 6.57, 9.387], [-1.897, 9.855, 9.387], [-1.897, 3.285, 9.387], [0.0, 6.57, 9.387], [0.0, 0.0, 9.387], [1.897, 3.285, 9.387], [-3.793, 15.328, 10.168], [-7.595, 15.336, 10.174], [-1.894, 12.043, 10.174], [-5.693, 12.043, 10.165], [-0.009, 8.763, 10.163], [-3.792, 8.758, 10.175], [1.9, 5.467, 10.176], [-1.898, 5.46, 10.172], [-5.687, 18.623, 10.178], [0.007, 2.198, 10.188], [-1.885, 16.435, 11.707], [-5.698, 16.44, 11.702], [0.008, 13.154, 11.715], [-3.813, 13.124, 11.708], [1.898, 9.848, 11.703], [-1.918, 9.856, 11.724], [3.772, 6.532, 11.737], [0.016, 6.551, 11.696], [-3.798, 19.723, 11.734], [1.921, 3.297, 11.748], [-3.801, 15.349, 12.479], [-7.601, 15.346, 12.51], [-1.909, 12.045, 12.496], [-5.692, 12.049, 12.507], [0.004, 8.754, 12.469], [-3.792, 8.763, 12.514], [1.879, 5.469, 12.549], [-1.906, 5.437, 12.492], [-5.674, 18.608, 12.528], [0.014, 2.193, 12.526], [-5.69, 14.273, 13.216], [-3.782, 17.506, 13.28], [-3.817, 10.957, 13.303], [-1.933, 14.225, 13.172], [-1.857, 7.615, 13.147], [0.0, 10.956, 13.168], [-0.034, 4.373, 13.265], [1.858, 7.687, 13.266], [-7.569, 17.526, 13.295], [3.845, 4.359, 13.345], [0.21, 6.53, 15.36], [-1.452, 4.124, 15.347], [2.578, 5.024, 15.343], [-2.201, 8.108, 15.35], [1.88, 8.986, 15.341], [-2.824, 12.011, 15.345], [-4.553, 9.546, 15.355], [-0.555, 10.383, 15.343], [-5.251, 13.449, 15.332], [-1.158, 14.442, 15.335], [-6.032, 17.479, 15.354], [-7.686, 15.064, 15.401], [-3.637, 15.902, 15.369], [-8.507, 19.005, 15.36], [-4.395, 19.843, 15.344], [2.264, 6.967, 17.135], [0.614, 4.549, 17.136], [-1.031, 2.131, 17.132], [-0.136, 8.491, 17.159], [-1.784, 6.091, 17.148], [-0.874, 12.43, 17.143], [-2.529, 10.012, 17.158], [-4.185, 7.605, 17.148], [-3.256, 13.963, 17.138], [-4.912, 11.566, 17.147], [-4.047, 17.908, 17.144], [-5.667, 15.484, 17.138], [-7.308, 13.079, 17.155], [-6.449, 19.447, 17.133], [-8.086, 17.04, 17.143], [0.255, 6.518, 18.909], [-1.388, 4.109, 18.909], [2.658, 4.985, 18.909], [-2.147, 8.051, 18.909], [1.899, 8.927, 18.909], [-2.906, 11.993, 18.909], [-4.55, 9.584, 18.909], [-0.503, 10.46, 18.909], [-5.308, 13.526, 18.909], [-1.262, 14.402, 18.909], [-6.067, 17.468, 18.909], [-7.711, 15.059, 18.909], [-3.664, 15.935, 18.909], [-8.469, 19.001, 18.909], [-4.423, 19.877, 18.909], [2.278, 6.956, 20.855], [0.634, 4.547, 20.855], [-1.009, 2.138, 20.855], [-0.124, 8.489, 20.855], [-1.768, 6.08, 20.855], [-0.883, 12.431, 20.855], [-2.526, 10.022, 20.855], [-4.17, 7.613, 20.855], [-3.285, 13.964, 20.855], [-4.929, 11.555, 20.855], [-4.044, 17.906, 20.855], [-5.688, 15.497, 20.855], [-7.331, 13.088, 20.855], [-6.446, 19.439, 20.855], [-8.09, 17.03, 20.855]]}, "run_times": ["search of a film's placings with PET-MAD (150 atoms): 48 s on 16 vCPUs (Intel Xeon).", "r²SCAN+rVV10 relaxation of a slab, 5 runs (60 to 150 atoms): 53 to 731 s each on 16 vCPUs (AMD EPYC, Intel Xeon).", "r²SCAN+rVV10 levels of a slab (150 atoms): 200 s on 16 vCPUs (AMD EPYC)."]}